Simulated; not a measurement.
{"formula": "AgSnIrS3", "space_group": "Cmcm", "property": "Bader charges", "method": {"name": "r²SCAN, with Bader's analysis of the density", "program": "our DFT code", "known_error": "In our tests on over 100 crystals, our DFT code's and VASP's mean charges of an element differed by 0.01 e in the median, and by about 0.3 e at most, in perchlorates, where our DFT code's match a calculation with all the electrons."}, "notes": ["A Bader charge is not an oxidation state: in a salt it's usually smaller, and in an alloy it also counts how the atoms share the space.", "Our own script averages the atoms' charges, and gives any maximum of the density on a bond between two like atoms of a non-metal or metalloid to those atoms.", "Electrons between the atoms, as in an electride, count as an atom's unless the density has a maximum there.", "The values leave out spin–orbit coupling.", "The remaining notes are on the crystal's structure and ground state.", "r²SCAN puts Cu's and Ag's filled d levels too high, so such a compound's gap is typically 0.6 to 1.1 eV too narrow, and can close."], "values": {"mean_charges_e": {"Ag": 0.18, "Sn": 1.05, "Ir": 0.64, "S": -0.62}, "mean_basin_volumes_Å3": {"Ag": 24.9, "Sn": 21.4, "Ir": 16.0, "S": 21.4}}, "structure": {"cell": {"a": 3.626, "b": 15.474, "c": 9.015}, "sites": [["Ag", "4c", 0, 0.3043, 0.25], ["Sn", "4c", 0, 0.6637, 0.25], ["Ir", "4a", 0, 0, 0], ["S", "4c", 0, 0.045, 0.25], ["S", "8f", 0, 0.4002, 0.0269]], "relaxed_in": "r²SCAN", "starting_structure": "a calculated one from the Open Quantum Materials Database"}, "ground_state": {"method": "r²SCAN", "program": "our DFT code", "energy_above_hull_meV_per_atom": 84, "magnetic_order": "none"}, "run_times": {"this_property": ["Our DFT code, r²SCAN single point with Bader charges (12 atoms, 432 k-points): 14 s on 16 vCPUs (AMD EPYC)."]}}